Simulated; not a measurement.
{"formula": "Na4NpO2(CO3)3", "space_group": "Cc", "property": "relaxed structure and formation energy", "method": {"name": "r²SCAN+U (U = 1 eV on Np)", "program": "dft", "known_error": "On 18 oxides and halides of Np and Pu in our tests, each left out of the fit of its elements' energies, it missed measured formation enthalpies by 0.04 eV per atom on average, but, partly against estimated enthalpies, it put some halides 0.05 to 0.27 too low."}, "notes": ["A learned potential took the relaxation's first steps, and DFT finished it. No distortion of lower symmetry was looked for, except any that an order of spins or orbitals brings, so the crystal may be unstable against one.", "The values with spin–orbit coupling rest on a further run, with no atom moved and the spins started along c. All the others leave it out.", "The hull is built from a list of measured and predicted phases of these elements, in the same method. Most of those were relaxed by a learned potential and then loosely by DFT, which in a few left the potential's cell as it was.", "The energies of the metals with a U, and of O₂, F₂ and Cl₂, each have a shift that is fitted to measured formation enthalpies.", "A label such as Na1 counts that element's sites, in the structure's order.", "The formation energy is relative to bcc Na, Np's fitted energy, graphite and O₂'s fitted energy.", "Our list of phases has no other structure of this formula, so none was compared.", "The moments on neptunium are the spins alone, without the orbital moment, which opposes the spin and is usually as large or larger. The real moments on neptunium, and their order, may be quite different, or they may vanish.", "Neptunium has no stable isotope, so this crystal is radioactive.", "The formation energy isn't corrected for spin–orbit coupling.", "In our tests on NpO₂ and PuO₂, the gap in r²SCAN+U was 0.9 to 1.4 eV too narrow (against the measured gaps in McCleskey et al., J. Appl. Phys. 113, 013515, 2013).", "With spin–orbit coupling a gap in r²SCAN+U is usually too narrow, so it needn't be nearer the real one than the gap without.", "r²SCAN+U can choose the wrong magnetic order, or give one to a crystal that really has none."], "caution": "Some of these results are doubtful; see the notes after them.", "values": {"formation_energy_eV_per_atom": -2.145, "energy_above_hull_meV_per_atom": 0, "band_gap_eV": 2.07, "gap_is_direct": true, "least_direct_gap_eV": 2.07, "density_g_per_cm3": 3.8, "volume_Å3_per_atom": 12.44, "magnetic_order": "ferromagnetic", "kind_of_order_is_decided_in_this_method": false, "net_moment_μB_per_formula_unit": 1.0, "band_gap_with_spin_orbit_eV": 1.7, "dimensions_of_bonding": 3, "is_polar": true, "nearest_neighbours_Å": {"C–O": 1.25, "Np–O": 1.8, "Na–O": 2.31}, "neighbours": {"Na1 and Na2": "6 O at 2.31 to 2.70 Å [more O from 3.09 Å]", "Na3 and Na4": "6 O at 2.31 to 2.60 Å [1 more O at 3.13 to 3.17 Å]", "Np": "8 O (2 at 1.80 and 6 at 2.38 to 2.44 Å, the nearest two 180° apart) [distorted NpO₈ hexagonal bipyramid]", "C1, C2 and C3": "3 O at 1.25 to 1.31 Å", "O1 and O11": "1 Np at 1.80 Å and 3 Na at 2.40 to 2.60 Å", "O2": "1 C at 1.31 Å, 2 Na at 2.32 and 2.70 Å and 1 Np at 2.38 Å", "O3 and O6": "1 C at 1.30 to 1.31 Å, 2 Na at 2.32 to 2.56 Å and 1 Np at 2.41 to 2.43 Å", "O4, O8 and O10": "1 C at 1.25 Å and 3 Na at 2.31 to 2.61 Å", "O5, O7 and O9": "1 C at 1.29 to 1.30 Å, 1 Na at 2.33 to 2.35 Å and 1 Np at 2.39 to 2.44 Å"}, "shortest_distances_of_other_pairs_Å": {"Na–Na": 3.18, "Na–Np": 3.61}, "lowest_mixture_of_other_formulas": [{"formula": "NaNpO2(CO3)", "space_group": "Pmn2_1", "share_of_atoms": 0.421, "formation_energy_eV_per_atom": -2.479, "structure_is_from": "the Materials Project"}, {"formula": "Na2CO3", "space_group": "C2/m", "share_of_atoms": 0.316, "formation_energy_eV_per_atom": -1.949, "structure_is_from": "the Materials Project"}, {"formula": "Na2C2O5", "space_group": "P-1", "share_of_atoms": 0.237, "formation_energy_eV_per_atom": -1.802, "structure_is_from": "our own calculations"}, {"formula": "O2", "share_of_atoms": 0.026}], "energy_above_that_mixture_meV_per_atom": -59}, "structure": {"cell": {"a": 9.275, "b": 16.032, "c": 6.365, "beta": 92.22}, "sites": [["Na", "4a", 0, 0.0039, 0], ["Na", "4a", 0.0884, 0.2175, 0.793], ["Na", "4a", 0.1324, 0.438, 0.7982], ["Na", "4a", 0.2823, 0.1526, 0.2129], ["Np", "4a", 0.0019, 0.3342, 0.2576], ["C", "4a", 0.2937, 0.0361, 0.7976], ["C", "4a", 0.3011, 0.3726, 0.2206], ["C", "4a", 0.4084, 0.3347, 0.7376], ["O", "4a", 0.0297, 0.3324, 0.5398], ["O", "4a", 0.0403, 0.189, 0.2024], ["O", "4a", 0.1979, 0.4278, 0.1926], ["O", "4a", 0.2009, 0.0206, 0.2952], ["O", "4a", 0.2562, 0.2972, 0.2458], ["O", "4a", 0.2628, 0.1141, 0.8323], ["O", "4a", 0.3221, 0.2741, 0.7804], ["O", "4a", 0.3707, 0.4097, 0.731], ["O", "4a", 0.4289, 0.0225, 0.7632], ["O", "4a", 0.432, 0.3924, 0.2239], ["O", "4a", 0.4739, 0.1636, 0.4755]], "relaxed_in": "r²SCAN+U (U = 1 eV on Np)", "before_relaxation": {"source": "a guess, made by putting other elements into another crystal's structure, and relaxing or resizing it with learned potentials", "space_group": "Cc", "cell": {"a": 9.301, "b": 16.112, "c": 6.469, "beta": 91.95}, "sites": [["Na", "4a", 0, 0.0038, 0], ["Na", "4a", 0.0912, 0.2166, 0.7941], ["Na", "4a", 0.1306, 0.4398, 0.7953], ["Na", "4a", 0.2812, 0.1529, 0.2081], ["Np", "4a", 0.0015, 0.3335, 0.2527], ["C", "4a", 0.2934, 0.0382, 0.7951], ["C", "4a", 0.2985, 0.3737, 0.223], ["C", "4a", 0.4114, 0.3345, 0.7381], ["O", "4a", 0.0292, 0.3308, 0.532], ["O", "4a", 0.0422, 0.1891, 0.2004], ["O", "4a", 0.1949, 0.4279, 0.1924], ["O", "4a", 0.1995, 0.0178, 0.2856], ["O", "4a", 0.2529, 0.298, 0.2425], ["O", "4a", 0.2653, 0.1154, 0.8392], ["O", "4a", 0.3247, 0.2734, 0.7768], ["O", "4a", 0.3735, 0.4098, 0.7386], ["O", "4a", 0.4292, 0.0247, 0.7579], ["O", "4a", 0.4291, 0.3937, 0.2338], ["O", "4a", 0.4736, 0.1633, 0.474]]}}, "notes_on_the_results": {"notes": ["The lowest orders that were compared lie within 1 meV per magnetic atom of each other, so in this method the crystal would order only below about 10 K, if at all, unless other pairs of spins couple more strongly.", "Through its 6 O, Na1 shares faces with 2 Na, and corners with 6 Na (Na–O–Na 99 to 123°) and 6 C. Through their 6 O, Na2 and Na4 each share edges with 3 Na and 2 Np, and corners with 2 Na (Na–O–Na 99 to 123°), 1 Np and 4 C. Through its 6 O, Na3 shares edges with 2 Na and 2 Np, and corners with 4 Na (Na–O–Na 100 to 121°), 1 Np and 4 C. Through its 8 O, Np shares edges with 6 Na and 3 C, and corners with 3 Na. Through its 3 O, each C shares an edge with 1 Np, and corners with 6 Na.", "The relaxed crystal is itself among the listed phases, one built by analogy with a form of Na₄UC₃O₁₁.", "The magnetic order is undecided, since the lowest states are too close to rank with confidence.", "Occupations of the f shells' natural orbitals, out of 1 for each spin, with U = 1 eV on Np: Np, majority 1.00, 0.60, 0.31, 0.25, 0.23, 0.04, 0.02 and minority 0.55, 0.22 × 2, 0.20, 0.04, 0.02, 0.01. These 5f orbitals are found without spin–orbit coupling, which would mix them, so the real states are combinations of them.", "The electrons with a U may settle in several states, and this is the lowest that a search found in this cell.", "The band gap is direct, at the zone-boundary point k = (0, 1, 0). Both edges of the gap belong to the majority spin. Here k is in the reciprocal axes of the conventional cell."]}, "run_times": {"relaxation_and_ground_state": ["The learned potential PET-OMat, first guess at the structure, which DFT may not use (38 atoms): 14 s on 4 vCPUs (Intel Xeon).", "r²SCAN+U single point, 15 runs (spin-polarised): from 25 s (76 atoms, 8 k-points, light settings) to 7.0 min (38 atoms, 80 k-points) on 16 vCPUs, summing to 30 min.", "r²SCAN+U single point, 4 runs (38 atoms, 12 k-points, light settings): from 77 s (spin-polarised) to 91 s on 4 vCPUs (Intel Xeon), summing to 5.5 min.", "r²SCAN+U search for the lowest filling of the orbitals, 2 runs (38 atoms, 6 k-points, spin-polarised, light settings): 2.0 to 8.7 min each on 4 vCPUs (Intel Xeon).", "r²SCAN+U relaxation (38 atoms, 24 k-points, spin-polarised, 11 steps): 9.2 min on 16 vCPUs (Intel Xeon).", "r²SCAN+U single point with band energies, 3 runs (38 atoms, spin-polarised): from 76 s (12 k-points, bands at 15 k-points) to 5.1 min (80 k-points, bands at 66 k-points) on 16 vCPUs (Intel Xeon), summing to 11 min.", "r²SCAN+U+SOC single point with band energies (38 atoms, 12 k-points, bands at 15 k-points): 9.0 min on 16 vCPUs (Intel Xeon).", "r²SCAN+U+SOC single point with band energies (38 atoms, 12 k-points, with a search for the band edges over many further k-points): 30 min on 32 vCPUs (Intel Xeon).", "Together these used 33 vCPU-hours."]}}